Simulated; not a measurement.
{"formula": "RbBaTaS4", "space_group": "Pnma", "property": "electric field gradients and quadrupole couplings", "method": {"name": "r²SCAN+rVV10", "program": "dft", "known_error": "In our tests on 74 crystals, 83 quadrupole couplings of various elements lay typically 10% from the measured ones, and within 25% four times in five, though small ones can be far off."}, "notes": ["The gradients are for atoms at rest. Vzz is the tensor's principal value of largest size. A coupling is the size of eQVzz/h, for the isotope's tabulated quadrupole moment Q (Stone, IAEA, INDC(NDS)-0833, 2021). A site's number counts its element's sites in the structure's order.", "Spin–orbit coupling is left out, which can move the gradients at and beside Ta. In our tests it moved some heavy elements' by next to nothing, and Bi's in Bi₂Se₃ by over half.", "The remaining notes are on the crystal's structure and ground state.", "The gap in r²SCAN+rVV10 is typically 20 to 30% too narrow, by our tests."], "caution": "Some of these results are doubtful; see the notes after them.", "values": {"sites": {"Rb": {"Vzz_1e21_V_per_m2": 1.64, "asymmetry": 0.18, "Vzz_axis": "at 86° to its shortest bond (to S)", "isotope": "87Rb", "quadrupole_coupling_size_MHz": 5.28, "highest_NQR_line_MHz": 2.65}, "Ba": {"Vzz_1e21_V_per_m2": 7.38, "asymmetry": 0.94, "isotope": "137Ba", "quadrupole_coupling_size_MHz": 42.1, "highest_NQR_line_MHz": 24.0}, "Ta": {"Vzz_1e21_V_per_m2": -2.68, "asymmetry": 0.95, "isotope": "181Ta", "quadrupole_coupling_size_MHz": 206, "highest_NQR_line_MHz": 39.8}, "S1": {"Vzz_1e21_V_per_m2": 1.14, "asymmetry": 0.32, "isotope": "33S", "quadrupole_coupling_size_MHz": 1.91, "highest_NQR_line_MHz": 0.973}, "S2": {"Vzz_1e21_V_per_m2": -1.54, "asymmetry": 0.36, "isotope": "33S", "quadrupole_coupling_size_MHz": 2.58, "highest_NQR_line_MHz": 1.32}, "S3": {"Vzz_1e21_V_per_m2": -1.09, "asymmetry": 0.69, "isotope": "33S", "quadrupole_coupling_size_MHz": 1.82, "highest_NQR_line_MHz": 0.98}}}, "structure": {"cell": {"a": 9.342, "b": 7.019, "c": 12.456}, "sites": [["Rb", "4c", 0.1358, 0.25, 0.0897], ["Ba", "4c", 0.4792, 0.25, 0.8245], ["Ta", "4c", 0.2306, 0.25, 0.4211], ["S", "4c", 0.3065, 0.25, 0.5941], ["S", "4c", 0.4878, 0.25, 0.0863], ["S", "8d", 0.1826, 0.0099, 0.8375]], "relaxed_in": "r²SCAN+rVV10", "starting_structure": "a calculated one from the Materials Project"}, "ground_state": {"method": "r²SCAN+rVV10", "program": "dft", "energy_above_hull_meV_per_atom": 0, "magnetic_order": "none"}, "notes_on_the_results": {"notes": ["Where the asymmetry is near 1, Vzz's sign and axis say little."]}, "run_times": {"this_property": ["r²SCAN+rVV10 single point with electric field gradients (28 atoms, 48 k-points): 22 s on 16 vCPUs (AMD EPYC)."]}}